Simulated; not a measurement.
{"formula": "Ca2ZrTiSi2O10", "space_group": "P-1", "property": "point defect", "of": {"defect": "F on O's site", "site": ["O", "2i", 0.3894, 0.2396, 0.5691]}, "method": {"name": "r²SCAN supercell at one k-point, searched from several starting structures in PBEsol, corrected for its size, and set against HSE06's band edges", "program": "VASP 6.6.1, with our DFT code for the band edges and the permittivity, and pydefect 0.10.1 for the correction"}, "notes": ["Only the nearest neighbours are listed, so longer bonds may be left out. In such a compound of Ti, HSE06's gap may be too wide as well as too narrow, and the levels' depths err with it. The edges' error also passes into the formation energies of charged states, and of those with a shallow or localised carrier.", "The remaining notes are on the crystal's structure and ground state.", "In a wide-gap oxide of Ti, V, Nb, Ta, Mo or W, the gap in r²SCAN is typically 0 to 15% below the measured edge of absorption, by our tests."], "caution": "Some of these results are doubtful; see the notes after them.", "values": {"host_band_gap_eV": 5.01, "stable_charges": [1, 0], "further_charges_may_be_stable": true, "transition_levels": [{"charges": "+1/0", "above_valence_band_eV": 3.8, "below_conduction_band_eV": 1.22, "kind": "electron localised at the defect"}], "formation_energy_with_fermi_level_at_valence_band_top_eV": {"+1": -2.74, "0": 1.06}, "formation_energy_with_fermi_level_in_mid_gap_eV": -0.23, "growth_for_these_energies": {"favours_the_defect": "most", "chemical_potentials_from_elements_at_0_K_eV": {"F": -4.91, "O": -4.12}, "in_equilibrium_with": ["the phases into which the crystal would decompose, in its place", "solid ZrO₂ from the Materials Project", "solid CaSiO₃ from the Materials Project", "solid CaTiSiO₅ from the Materials Project", "solid ZrSiO₄ from the Materials Project", "solid Ca₄Si₂O₇F₂ from the Materials Project", "solid Ca₃Ti₂Si₃O₁₂ from the Materials Project"]}, "unpaired_electrons": {"+1": 0, "0": 1}, "capture_of_a_carrier": {"charge_before": 0, "captures": "hole", "zero_phonon_line_eV": 3.8, "relaxation_energy_eV": 1.07, "mean_phonon_energy_meV": 85, "huang_rhys_factor": 12.6, "classical_barrier_to_nonradiative_capture_eV": 1.74, "emission_peak_if_radiative_eV": 2.73, "emission_width_at_300_K_eV": 0.74}}, "structure": {"cell": {"a": 5.415, "b": 5.583, "c": 7.252, "alpha": 104.26, "beta": 102.65, "gamma": 106.41}, "sites": [["Ca", "2i", 0.3373, 0.6684, 0.7041], ["Zr", "1a", 0, 0, 0], ["Ti", "1b", 0, 0, 0.5], ["Si", "2i", 0.323, 0.6858, 0.2556], ["O", "2i", 0.0876, 0.9294, 0.7379], ["O", "2i", 0.0943, 0.6815, 0.3733], ["O", "2i", 0.2724, 0.3915, 0.1113], ["O", "2i", 0.323, 0.8888, 0.1289], ["O", "2i", 0.3894, 0.2396, 0.5691]], "relaxed_in": "r²SCAN", "starting_structure": "a calculated one from the Materials Project"}, "ground_state": {"method": "r²SCAN", "program": "our DFT code", "energy_above_hull_meV_per_atom": 10, "magnetic_order": "none"}, "notes_on_the_results": {"notes": ["Charges from +1 to −1 were calculated, in a supercell of 80 atoms whose images lie 10.2 Å apart. There, at one mean-value k-point, away from Γ, VASP relaxed twelve defect structures with PBEsol, and then, with r²SCAN, the best at each charge that the defect held. A relaxation stops, often at its first step in the second functional, once it is predicted to gain under 4 meV more in the first or 8 meV in the second, and that gain is counted. One that runs out of steps may have up to 50 meV left. The size correction (after Kumagai and Oba) uses a static permittivity of 12 to 28 by axis. Of three sites it is on the one that is lowest at a charge of +1, by 0.06 and 0.22 eV in PBEsol. Its other charges were started only there, and on another site its levels may differ. Of the five sites that O has, only three were calculated.", "Aligned by the mean electrostatic potential, HSE06's valence-band top lies 0.74 eV below r²SCAN's, and its conduction-band bottom 0.62 eV above r²SCAN's, whose gap is 3.64 eV with the supercell's settings. Unless it is said below, a deep level stays put while those edges move, so its depth changes by that edge's shift.", "At the level (+1/0) the electron is localised on a single Ti (one with 1 F and 5 O neighbours). Its energy is taken from the orbital that it fills, in the distorted cell with that orbital empty, since r²SCAN would spread it out, and moves with the conduction-band bottom from r²SCAN to HSE06. It isn't known whether the defect can turn negative, since no starting structure put a second electron into the first one's distortion.", "At a charge of +1, it has 1 Si at 1.70 Å, 1 Ti at 2.34 Å and 1 Ca at 2.57 Å, where O had 1 Si at 1.65 Å, 1 Ti at 2.02 Å and 1 Ca at 2.47 Å. At a charge of 0 the defect has the localised electron. 90% of its orbital is on one Ti. The Ti's 5 bonds to O, of 1.84 to 2.04 Å, lengthen by between 0.04 and 0.15 Å, and its bond to F, of 2.34 Å, shortens by 0.05 Å.", "These energies put the crystal 10 meV per atom above its competing phases of other formulas, which is within the functional's error, so it is taken as level with them, which narrows the chemical potentials' range or fixes them.", "At a charge of 0 the defect can capture a hole from the valence-band top, which frees 3.80 eV. The atoms then move, by 1.8 amu^½ Å in mass-weighted distance, and give 1.07 eV to phonons, so the emission peaks at 2.73 eV. Of that relaxation, 0.40 eV is the correction for the cell's size, mostly for the ions' polarisation beyond it. The motion and its forces are only those within the cell. By the forces that set off that motion, the phonons' mean energy is 85 meV, and so the Huang–Rhys factor is 13. That makes the band 0.71 eV wide at half its height in the cold, and 0.74 eV at 300 K. The two states' parabolas cross 1.7 eV up, which is the classical barrier to capture without light. Any error in HSE06's gap passes into these energies. Stiff modes rule the phonons' mean energy, so the Huang–Rhys factor is a lower bound. The hole is taken from its band's edge, though by this method it first traps itself in this crystal, by 1.06 eV, which would lower the zero-phonon line by as much. In our tests in GaN, this method's emission peaks were 0.15 to 0.9 eV too low.", "At a charge of −1 the extra electrons spread widely from each of the search's usual starting structures that settled in PBEsol, whose conduction band lies too low. A DX centre isn't ruled out.", "By this method an electron also traps itself in the perfect crystal, by 0.89 eV, so no more than the rest of its depth binds it to the defect.", "F₂ and O₂ are taken as no richer than at 1000 K and 1 bar, and all else is at 0 K. With the Fermi level less than 2.74 eV above the valence-band top its energy is below zero, so it would form until it had pushed the Fermi level back."], "on_the_method": {"known_error": "Twenty donors' levels were 0.15 eV from measured ones on average, but the seven deeper than 0.1 eV were 0.4 off and the worst 1.4; formation energies were 0.5 eV off for Schottky and Frenkel pairs, nearly all in halides, and a like calculation of neutral oxygen vacancies was 0.8 eV off."}}, "run_times": {"this_property": ["Our DFT code, r²SCAN single point (16 atoms, 60 k-points): 15 s on 4 vCPUs (Intel Xeon).", "Our DFT code, HSE06 single point with band energies (16 atoms, 36 k-points, bands at 2 k-points): 55 s on 16 vCPUs (AMD EPYC).", "Our DFT code, r²SCAN single point with band energies (16 atoms, 120 k-points, bands at 4 k-points): 9 s on 16 vCPUs (AMD EPYC).", "Our DFT code, r²SCAN DFPT Γ-point phonons, permittivity and Born charges with their ground state (16 atoms, 60 k-points, further k-points of its own for the field's response): 39 s on 16 vCPUs (AMD EPYC).", "pydefect, finite-size charge corrections, 14 runs: 2 to 3 s each on 4 vCPUs, summing to 30 s.", "Its runs, timed or not, include those on the perfect crystal, and any on an element, but not those behind its hull of competing phases."]}}